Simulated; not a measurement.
{"formula": "La2Au3Ga5", "space_group": "Ibam", "property": "relaxed structure and formation energy", "method": {"name": "r²SCAN", "program": "our DFT code", "known_error": "On alloys and other crystals with few anions or none in our tests, it missed measured formation enthalpies by 0.05 eV per atom and volumes by 1.5% on average. Its competing phases and elements may have used any of our builds. Put on one zero, their energies agreed within 0.13 meV per atom in nine of ten, but about one magnetic run in fifty ended in another state."}, "notes": ["A learned potential took the relaxation's first steps, and DFT finished it. No distortion of lower symmetry was looked for, except any that an order of spins or orbitals brings, so the crystal may be unstable against one.", "The values with spin–orbit coupling rest on a further run, with no atom moved. All the others leave it out. In our tests on six compounds, our DFT code and VASP differed by 0.01 eV per atom on average in the coupling's effect on the formation energy.", "The hull is built from a list of measured and predicted phases of these elements, in the same method. Most of those were relaxed by a learned potential and then loosely by DFT, which in a few left the potential's cell as it was.", "In our tests the cohesive energies of 22 transition metals missed by 0.4 eV per atom on average, and a compound carries its elements' errors in proportion.", "The states at the Fermi level are averaged over about 0.1 eV.", "A label such as Au1 counts that element's sites, in the structure's order.", "The formation energy is relative to double hcp La, fcc Au and α-Ga."], "values": {"formation_energy_eV_per_atom": -0.757, "energy_above_hull_meV_per_atom": 0, "cohesive_energy_eV_per_atom": 3.99, "band_gap_eV": 0.0, "states_at_fermi_level_per_eV_per_atom": 0.41, "unenhanced_sommerfeld_coefficient_mJ_per_K2_per_mol_of_atoms": 0.97, "density_g_per_cm3": 9.83, "volume_Å3_per_atom": 20.57, "magnetic_order": "none", "formation_energy_with_spin_orbit_eV_per_atom": -0.778, "band_gap_with_spin_orbit_eV": 0.0, "states_at_fermi_level_with_spin_orbit_per_eV_per_atom": 0.4, "dimensions_of_bonding": 3, "is_polar": false, "nearest_neighbours_Å": {"Au–Ga": 2.52, "La–Ga": 3.29}, "neighbours": {"La": "10 Ga at 3.29 to 3.45 Å and 6 Au at 3.35 to 3.55 Å", "Au1": "6 Ga (4 at 2.62 and 2 at 2.92 Å), 2 Au at 3.13 Å and 4 La at 3.55 Å [distorted cuboctahedron]", "Au2": "5 Ga (1 at 2.52 and 4 at 2.60 Å) and 4 La (1 at 3.35, 2 at 3.37 and 1 at 3.45 Å)", "Ga1": "4 Au at 2.60 Å, 4 Ga (2 at 3.13 and 2 at 3.29 Å) and 4 La at 3.36 Å", "Ga2": "3 Au (2 at 2.60 and 1 at 2.92 Å), 5 Ga (2 at 2.62, 2 at 3.13 and 1 at 3.29 Å) and 4 La (2 at 3.43 and 2 at 3.45 Å) [distorted cuboctahedron]", "Ga3": "3 Au (1 at 2.52 and 2 at 2.62 Å), 2 Ga at 2.62 Å and 4 La (1 at 3.29, 1 at 3.33 and 2 at 3.37 Å)"}, "lowest_mixture_of_other_formulas": [{"formula": "LaAu2Ga2", "space_group": "P4/nmm", "share_of_atoms": 0.5, "formation_energy_eV_per_atom": -0.76, "structure_is_from": "Alexandria"}, {"formula": "LaAuGa3", "space_group": "I4mm", "share_of_atoms": 0.5, "formation_energy_eV_per_atom": -0.729, "structure_is_by_analogy": true}], "energy_above_that_mixture_meV_per_atom": -12}, "structure": {"cell": {"a": 10.588, "b": 12.426, "c": 6.254}, "sites": [["La", "8j", 0.2386, 0.3732, 0], ["Au", "4a", 0, 0, 0.25], ["Au", "8j", 0.1198, 0.6321, 0], ["Ga", "4b", 0.5, 0, 0.25], ["Ga", "8g", 0, 0.2352, 0.25], ["Ga", "8j", 0.1425, 0.118, 0]], "relaxed_in": "r²SCAN", "before_relaxation": {"source": "a calculated one from the Alexandria database", "space_group": "Ibam", "cell": {"a": 10.765, "b": 12.477, "c": 6.278}, "sites": [["La", "8j", 0.2387, 0.3731, 0], ["Au", "4a", 0, 0, 0.25], ["Au", "8j", 0.1211, 0.6327, 0], ["Ga", "4b", 0.5, 0, 0.25], ["Ga", "8g", 0, 0.2346, 0.25], ["Ga", "8j", 0.1439, 0.1174, 0]]}}, "notes_on_the_results": {"notes": ["Another structure of this formula, one from the Materials Project in space group P-4m2, lies 121 meV per atom above the crystal.", "The relaxed crystal is itself among the listed phases, one from Alexandria.", "No lower state came from starting with parallel or opposed spins."]}, "run_times": {"relaxation_and_ground_state": ["The learned potential PET-MAD, first guess at the structure, which DFT may not use (20 atoms): 11 s on 4 vCPUs (AMD EPYC).", "Our DFT code, r²SCAN single point, 2 runs (20 atoms): 32 s (24 k-points, spin-polarised) and 35 s (96 k-points, light settings) on 4 vCPUs (Intel Xeon).", "Our DFT code, r²SCAN single point, 9 runs: from 10 s to 62 s (both of those: 20 atoms, 96 k-points, spin-polarised, light settings) on 16 vCPUs, summing to 3.9 min.", "Our DFT code, r²SCAN relaxation (20 atoms, 96 k-points, 5 steps): 21 s on 16 vCPUs (AMD EPYC).", "Our DFT code, r²SCAN single point with band energies (20 atoms, 144 k-points, bands at 117 k-points): 31 s on 16 vCPUs (AMD EPYC).", "Our DFT code, r²SCAN single point with density of states (20 atoms, 45 k-points, 360-point k-mesh for the density of states): 13 s on 16 vCPUs (AMD EPYC).", "Our DFT code, r²SCAN+SOC single point with density of states (20 atoms, 45 k-points, 360-point k-mesh for the density of states): 68 s on 16 vCPUs (AMD EPYC).", "Together these used 1.7 vCPU-hours."]}}